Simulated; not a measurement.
{"step": "AlCpCl* → AlCl* + (Cp)*", "abbreviations": {"Cp": "cyclopentadienyl, C5H5"}, "face": "Al₃Sc(111)", "about": "Part of a network of reactions for the thermal atomic layer deposition of Al3Sc on itself. The slab was cut from the crystal at rev-vdW-DF2's lattice (a = 4.094 Å), and is 7.3 Å thick, with its lowest 50% of atoms held and Al and Sc outermost. In rev-vdW-DF2 it had the lowest surface energy of 9 endings of 5 low-index faces that aren't polar, each in its smallest cell, at chemical potentials midway between those of the film's equilibria with its two neighbouring solids. In rev-vdW-DF2's tests of this slab with Cl, CO and an adatom, a finer k-mesh than the energies' moved an energy of adsorption by up to 0.03 eV (2.3%), a wider cell (where the site was the same) by 0.04 eV (2.8%), and more held layers by 0.11 eV (7.6%), where the percentages are of those energies' mean size.", "method": "Plane-wave PAW DFT in our DFT code. rev-vdW-DF2 made the structures and vibrations, from starts that learned potentials proposed, and r²SCAN+rVV10, optB88-vdW and RPBE are single points on those structures. optB88-vdW is close kin to rev-vdW-DF2, so their agreement shows little, and RPBE has no dispersion, so it binds large fragments too weakly. A star marks what is adsorbed. Each fragment is alone in its cell on a clean face, where a film that grows is crowded and rough. Energies are electronic, with no zero-point energy unless they say so. The slab is Al48Sc16, with its lowest 32 atoms held, in a cell of 1.16 nm² by 25 Å, with a dipole correction. Its k-mesh is 2×2 shifted for structures and 3×3 shifted for energies, which are extrapolated from a Gaussian smearing of 0.2 eV. Each energy had a search for lower electronic states. rev-vdW-DF2's also tested for a magnet, and the other methods have spin only where it found one. Wavenumbers are with the slab held still, so by the reduced mass the stretch of a bond to one of its atoms is too low, by up to about half where that atom is much the lighter. Reactants and products are each at their lowest found, and apart, from runs that aren't among those timed here. Atoms count as bonded within 1.22 times the sum of their covalent radii plus 0.1 Å, and hollows of different stacking aren't told apart.", "search": "The learned potential PET-MAD began 32 scans, and refined the lowest, which it also tried at 24 other places. Another learned potential climbed from 32 copies of the lowest tops. DFT tried 3 of the lowest paths, and a lower one may exist. Moves between sites and conformers are taken to be faster than the step. One calculator jumped between all these structures, which is the likely cause of any warning on its trajectory's energy.", "known_errors": ["Against 15 barriers of small molecules on Ru, Rh, Ir and NiAl, derived from measurements (three are those of functionals that match molecular beams, one of them RPBE), the mean absolute error was 0.41 eV (46% of the mean size) in rev-vdW-DF2, 0.50 (55%) in r²SCAN+rVV10, 0.35 (39%) in optB88-vdW and 0.16 (18%) in RPBE. On average rev-vdW-DF2 put the 7 from the gas 0.56 eV (77%) too low, the 5 splittings on the surface 0.29 eV (31%) too low and the 3 recombinations 0.28 eV (22%) too high. In rev-vdW-DF2, 29 differences between them of over 0.2 eV (0.87 on average) were 58% off, and 86% had the right sign. So rev-vdW-DF2 missed our pass mark (0.2 eV and 25%, with differences under 50% off and 85% right in sign). RPBE met it. Trends between faces are barely tested. No measured case had a halogen, a precursor or a large ligand, or was on Mo or a silicide.", "In all 26 whole reactions that were checked against tabulated enthalpies (of metal halides, carbonyls and RuO₄), all four methods put the way from the gaseous precursor to the film too far uphill, by a mean 1.6 to 1.9 eV a molecule (47% to 57% of the mean size). Their spread doesn't show this error, and how it's shared among the steps is unknown.", "A random 162 steps were searched again on PET-MAD alone, about three times as hard and from another seed. In rev-vdW-DF2 its top was over 0.1 eV lower (about 14% of a typical barrier) in 24, and that much higher in 11. Only 10 of the lower ones were converged saddles that lead to the products, and those were at most 0.5 eV lower.", "As a test of the program alone, VASP made r²SCAN+rVV10 single points on the same structures for 1099 steps of smaller fragments without spin. Its barriers differed from our DFT code's by a mean 0.004 eV (0.6% of their mean size), and by at most 0.03."], "outcome": "The top is a saddle that was converged on DFT's forces, with a negative curvature along its mode. DFT relaxations from its two sides gave the structures before and after it. Those could stop at 0.05 eV/Å, so either may be a shelf and no true minimum.", "top_above_the_reactants_eV": {"rev-vdW-DF2": 0.35, "r²SCAN+rVV10": 0.34, "optB88-vdW": 0.35, "RPBE": 0.33, "range": "0.02 eV, 6% of their mean size (0.01 eV without RPBE)"}, "reaction_energy_eV": {"rev-vdW-DF2": -0.61, "r²SCAN+rVV10": -0.68, "optB88-vdW": -0.54, "RPBE": -0.68, "range": "0.14 eV, 22% of their mean size (0.14 eV without RPBE)", "signs": "agree"}, "rates": {"about": "By transition-state theory, at kT/h over the highest in free energy of the top and the two sides, with no tunnelling, diffusion or count of equivalent paths. Where two fragments meet, a constant is per site, and is to be multiplied by both coverages. The adsorbate's atoms vibrate harmonically on a rigid slab, with imaginary modes and those under 50 cm⁻¹ raised to that, which understates the entropy of what is loosely bound.", "°C": [200, 300, 400], "forward": {"rev-vdW-DF2_zero_point_change_to_the_top_eV": -0.01, "rev-vdW-DF2_prefactor_over_the_top_at_300_°C_per_s": "1.7e+12", "log10_rate_constant_per_s": {"rev-vdW-DF2": [8.6, 9.2, 9.7], "r²SCAN+rVV10": [8.7, 9.3, 9.7], "optB88-vdW": [8.6, 9.2, 9.7], "RPBE": [8.8, 9.4, 9.8], "range": [0.2, 0.2, 0.1], "range_without_RPBE": [0.1, 0.1, 0.0]}}, "backward": {"rev-vdW-DF2_zero_point_change_to_the_top_eV": -0.03, "rev-vdW-DF2_prefactor_over_the_top_at_300_°C_per_s": "1.4e+12", "log10_rate_constant_per_s": {"rev-vdW-DF2": [2.2, 4.0, 5.2], "r²SCAN+rVV10": [1.6, 3.5, 4.8], "optB88-vdW": [3.0, 4.6, 5.7], "RPBE": [1.7, 3.6, 4.9], "range": [1.4, 1.1, 0.9], "range_without_RPBE": [1.4, 1.1, 0.9]}}}, "in_rev-vdW-DF2": {"apart": {"AlCpCl*": "Al to 2 Al and 1 Sc; C to 1 Sc; Cl to 1 Sc", "AlCl*": "Al to 3 Al", "(Cp)*": "C to 1 Sc (×5)"}, "along_the_path": {"before": {"eV_against_the_top_on_the_structures_mesh": -0.39, "parting_Al1–C10_Å": 2.07, "bonded": "Al to 2 Al and 1 Sc; C to 1 Sc; Cl to 1 Sc"}, "top": {"eV_against_the_top_on_the_structures_mesh": 0.0, "parting_Al1–C10_Å": 2.22, "bonded": "Al to 3 Al and 2 Sc; C to 1 Sc (×2); Cl to 1 Sc"}, "after": {"eV_against_the_top_on_the_structures_mesh": -0.57, "parting_Al1–C10_Å": 3.67, "bonded": "Al to 2 Al and 1 Sc; C to 1 Sc (×5); Cl to 1 Sc"}}, "at_the_top": {"bonds_to_the_slab_Å": {"Al1–Al(s)": [2.51, 2.62, 2.82], "Al1–Sc(s)": [3.24, 3.42], "C4–Sc(s)": [2.59], "C6–Sc(s)": [2.54], "Cl12–Sc(s)": [2.77]}, "own_bonds_Å": {"C2–C4": 1.4, "C4–C6": 1.44, "C6–C8": 1.4, "Al1–C10": 2.22, "C2–C10": 1.45, "C8–C10": 1.45, "Al1–Cl12": 2.32}, "bader_charge_e": "not given, as its basins were doubtful", "work_function_eV": {"clean": 4.43, "with_it": 4.11}, "d_band_centre_of_the_bonded_atoms_when_clean_eV": 1.95, "largest_move_of_a_slab_atom_Å": 0.71, "wavenumbers_cm-1": "62i 56 61 74 95 122 144 181 216 226 278 314 586 606 655 730 759 819 821 861 866 973 977 1042 1047 1096 1222 1298 1351 1395 1433 3007 3115 3123 3133 3138", "structure_Å": "Al1 0.00 0.00 1.68; C2 2.54 -0.58 3.10; H3 2.80 0.48 3.20; C4 3.43 -1.64 2.90; H5 4.51 -1.56 2.85; C6 2.67 -2.86 2.88; H7 3.08 -3.87 2.82; C8 1.32 -2.54 3.04; H9 0.50 -3.25 3.10; C10 1.20 -1.11 3.19; H11 0.46 -0.68 3.89; Cl12 -0.05 2.06 2.75; Sc(s) 2.52 -2.00 0.50; Sc(s) -0.25 2.82 0.10; Al(s) -0.34 -2.14 -0.13; Al(s) -1.86 0.42 -0.11; Al(s) 1.36 0.50 -0.37"}}, "run_times": ["a search for a fragment's poses with the learned potential PET-MAD (76 atoms): 964 s on 16 vCPUs (AMD EPYC).", "a search for a step's saddles with the learned potential PET-MAD (76 atoms): 1,177 s on 16 vCPUs (AMD EPYC).", "rev-vdW-DF2 search for a saddle and its ends in our DFT code, with the learned potential PET-MAD choosing the steps, 2 runs (76 atoms): 252 to 663 s each on 16 vCPUs (AMD EPYC, Intel Xeon).", "rev-vdW-DF2 relaxation of a slab in our DFT code (64 atoms): 17 s on 16 vCPUs (AMD EPYC).", "rev-vdW-DF2 single point on a slab in our DFT code, with a search for lower electronic states, 3 runs (64 to 76 atoms): 14 to 302 s each on 16 vCPUs (AMD EPYC).", "r²SCAN+rVV10 single point on a slab in our DFT code, with a search for lower electronic states, 2 runs (64 to 76 atoms): 59 to 130 s each on 16 vCPUs (AMD EPYC).", "optB88-vdW single point on a slab in our DFT code, with a search for lower electronic states, 2 runs (64 to 76 atoms): 23 to 71 s each on 16 vCPUs (AMD EPYC, Intel Xeon).", "RPBE single point on a slab in our DFT code, with a search for lower electronic states, 2 runs (64 to 76 atoms): 12 to 28 s each on 16 vCPUs (AMD EPYC).", "searches for saddles and their ends with a learned potential, and not DFT (76 atoms): 33 s on one shared H100.", "rev-vdW-DF2 force constants of an adsorbate by finite differences in our DFT code, 2 runs (76 atoms): 330 to 408 s each on 16 vCPUs (AMD EPYC)."]}